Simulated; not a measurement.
{"formula": "LaRhPtP", "space_group": "P4/nmm", "property": "orbital make-up of the electronic states", "method": {"name": "r²SCAN, with Löwdin's projections of the states", "program": "our DFT code", "known_error": "In our tests on 61 crystals, our DFT code and VASP agreed within 0.05 eV on a centre and 1 point on a share nine times in ten, but another choice of orbitals often changes a share by 10 to 60% of itself, and typically moves a centre by 0.1 eV, or by 0.3 for an early metal's d and 0.7 for a metal's p."}, "notes": ["Our DFT code projects the states on free atoms' orbitals, made orthogonal by Löwdin's method, and our own script averages over energy, so counts and shares are approximate.", "A shell's centre is the mean energy of the middle 80% of its filled states, over all its element's atoms, and its marks are the means around their 10% and 90% points. Its count includes its share of the bonds, so a formally empty shell has one too.", "Energies are from the Fermi level, and states are counted down to −12 eV, or −17 for La 5d and P 3p. A shell may have gaps between its marks, so its centre is a mean and needn't be a level. Weight in a distant band can pull a mark far out, and the centre too.", "Densities of states are of both spins, and are converged to about 5%, except beside narrow peaks and in dips. Those at the Fermi level are averaged over about 0.1 eV, so beside a steep edge they take in its tail.", "The rest of the states lies in shells that aren't named, such as most elements' outer s, or in no orbital, as between the atoms. Most metals' empty p shells aren't projected on, so their neighbours' counts and shares take in part of that weight.", "The d shell of La is wide enough to take in part of the neighbours' states, so its weight in the filled states and at the Fermi level can be too high.", "The f shell of La is empty in the free atom, so its count is mixed in from other states, and its weight in the filled states and at the Fermi level depends much on the projection.", "These states are calculated without spin–orbit coupling, which would split Pt 5d."], "structure": {"origin_choice": 2, "cell": {"a": 4.001, "c": 9.601}, "sites": [["La", "2c", 0.25, 0.25, 0.281], ["Rh", "2a", 0.75, 0.25, 0], ["Pt", "2c", 0.25, 0.25, 0.6103], ["P", "2c", 0.25, 0.25, 0.8648]], "relaxed_in": "r²SCAN", "starting_structure": "a calculated one from the Alexandria database"}, "values": {"filled_shells": {"La 5d": {"electrons_per_atom": 2.1, "centre_eV": -3.36, "lower_mark_eV": -7.5, "upper_mark_eV": -0.7}, "La 4f": {"electrons_per_atom": 0.2, "centre_eV": -2.5, "lower_mark_eV": -4.7, "upper_mark_eV": -0.3}, "Rh 4d": {"electrons_per_atom": 8.1, "centre_eV": -3.69, "lower_mark_eV": -6.2, "upper_mark_eV": -1.7}, "Pt 5d": {"electrons_per_atom": 8.9, "centre_eV": -3.31, "lower_mark_eV": -4.6, "upper_mark_eV": -2.4}, "P 3p": {"electrons_per_atom": 3.4, "centre_eV": -5.31, "lower_mark_eV": -6.8, "upper_mark_eV": -1.6}}, "states_at_the_fermi_level_per_eV_per_atom": 0.55, "mean_states_per_eV_per_atom_in_ranges_from_the_fermi_level": {"−1.5 to 0 eV": 0.34, "−0.3 to 0 eV": 0.47, "0 to 0.3 eV": 0.77, "0 to 1.5 eV": 0.62}, "shares_at_the_fermi_level_percent": {"Rh 4d": 37, "La 5d": 18, "P 3p": 17, "Pt 5d": 8, "La 4f": 4, "the rest": 15}, "states_at_the_fermi_level_per_eV_per_atom_of_its_element": {"La 5d": 0.41, "La 4f": 0.087, "Rh 4d": 0.82, "Pt 5d": 0.17, "P 3p": 0.38}}, "ground_state": {"method": "r²SCAN", "program": "our DFT code", "energy_above_hull_meV_per_atom": 107, "magnetic_order": "none"}, "notes_on_the_results": {"notes": ["Within 1.5 eV of the Fermi level the density of states, per eV and atom and averaged over about 0.1 eV, is highest (0.91) at +0.70 eV. It stays above half of that from −0.18 to +1.03 eV. Within 1.5 eV of the Fermi level it is lowest (0.21) at −0.90 eV."]}, "run_times": {"this_property": ["Our DFT code, r²SCAN single point with density of states (8 atoms, 324 k-points, 1,792-point k-mesh for the density of states): 9 s on 16 vCPUs (AMD EPYC)."]}}